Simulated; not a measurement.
{"formula": "Sr4BiO7", "space_group": "P2_1", "property": "phonon spectrum", "method": {"name": "harmonic phonons by finite displacements in r²SCAN", "program": "The DFT code for the forces and phonopy 4.13 for the interpolation, with our own scripts for the force constants and sums", "known_error": "In our tests of r²SCAN on magnetic insulators, mostly with a U, the highest optical frequency at Γ, without any longitudinal shift, was typically 1% from the measured one and at worst 35% (17 crystals), and the entropy, which lacks the spins' part, up to 22% too low (4)."}, "notes": ["The force constants are from frozen waves at 8 distinct wavevectors, on a superlattice that is at least 12 Å across.", "The LO–TO splitting is from Born charges and ε∞ found by perturbation theory with PBEsol, on the crystal as relaxed in PBEsol, so the longitudinal modes and the highest frequency are less sure than the rest.", "The optical frequencies at Γ are without the shift of the longitudinal modes.", "The sums over the modes are given whether or not the crystal survives to each temperature, and leave out anharmonicity, thermal expansion and the spins' part.", "An instability between the calculated wavevectors could be missed, as could a weak one to a uniform strain.", "The Debye temperature is that of a Debye spectrum with the same mean frequency, and can lie far from the usual one, which rests on the sound waves.", "The dispersion's lines are in the reciprocal axes of the conventional cell, and run from Γ up to the wave that doubles the primitive cell. A point with * is interpolated, which is least sure for the lowest branches, and can make a real mode imaginary. At ζ = 0 the longitudinal modes have their shift for that direction.", "Wavevectors q are in the reciprocal axes of the conventional cell.", "The vibrations are calculated without spin–orbit coupling, which can shift them with such heavy atoms.", "The remaining notes are on the crystal's structure and ground state.", "Where the moments lie on non-metals, the gap in r²SCAN can be far narrower than a hybrid functional's.", "r²SCAN can choose the wrong magnetic order, or give one to a crystal that really has none."], "caution": "The crystal's structure or ground state is in some doubt; see the notes after the results.", "values": {"has_imaginary_modes": false, "highest_frequency_cm-1": 630, "optical_frequencies_at_gamma_cm-1": [67, 68, 80, 83, 87, 94, 99, 100, 105, 107, 113, 117, 119, 119, 132, 136, 140, 144, 144, 145, 150, 150, 153, 160, 165, 169, 170, 174, 184, 185, 185, 196, 202, 210, 224, 226, 227, 237, 243, 262, 270, 274, 286, 288, 299, 305, 309, 310, 316, 326, 341, 342, 345, 351, 378, 392, 399, 432, 443, 468, 501, 502, 504, 508, 548, 574, 586, 617, 617], "highest_longitudinal_frequency_at_gamma_cm-1": 624, "frequencies_at_zone_boundary_cm-1": {"q = (0, 0, 1/2)": [43, 48, 53, 54, 74, 83, 87, 90, 91, 93, 100, 101, 107, 113, 118, 121, 125, 126, 133, 134, 136, 145, 147, 148, 158, 159, 164, 169, 170, 170, 175, 179, 185, 186, 201, 203, 214, 222, 225, 232, 239, 251, 266, 268, 279, 284, 285, 288, 305, 311, 319, 320, 333, 335, 360, 363, 373, 382, 394, 403, 435, 446, 477, 502, 502, 505, 525, 537, 594, 594, 618, 630], "q = (0, 1/2, 0)": [50, 50, 70, 70, 76, 76, 91, 91, 96, 96, 103, 103, 108, 108, 115, 115, 124, 124, 130, 130, 139, 139, 147, 147, 157, 157, 161, 161, 174, 174, 185, 185, 198, 198, 202, 202, 209, 209, 233, 233, 247, 247, 267, 267, 278, 278, 303, 303, 312, 312, 320, 320, 324, 324, 349, 349, 384, 384, 390, 390, 451, 451, 482, 482, 510, 510, 553, 553, 578, 578, 618, 618], "q = (1/2, 0, 1/2)": [51, 59, 66, 66, 75, 75, 83, 86, 92, 93, 97, 106, 107, 113, 113, 119, 132, 134, 134, 137, 139, 144, 150, 153, 154, 159, 163, 165, 165, 175, 176, 181, 185, 191, 198, 201, 209, 215, 221, 222, 228, 236, 266, 271, 278, 282, 285, 298, 302, 307, 318, 324, 331, 337, 346, 357, 384, 397, 404, 410, 437, 438, 465, 501, 502, 510, 514, 558, 585, 597, 615, 627], "q = (1/2, 0, 0)": [54, 56, 66, 71, 78, 80, 90, 91, 95, 99, 100, 104, 108, 112, 115, 116, 120, 122, 126, 134, 137, 140, 145, 152, 153, 161, 164, 166, 169, 176, 180, 184, 185, 192, 196, 210, 214, 214, 220, 220, 235, 237, 268, 273, 281, 282, 286, 286, 304, 311, 320, 326, 330, 335, 357, 364, 381, 385, 406, 406, 435, 438, 476, 499, 500, 503, 544, 553, 581, 600, 613, 622], "q = (1/2, 1/2, 0)": [56, 56, 73, 73, 83, 83, 91, 91, 95, 95, 100, 100, 108, 108, 112, 112, 119, 119, 132, 132, 140, 140, 148, 148, 157, 157, 168, 168, 174, 174, 182, 182, 190, 190, 195, 195, 216, 216, 226, 226, 240, 240, 271, 271, 280, 280, 306, 306, 314, 314, 322, 322, 337, 337, 351, 351, 384, 384, 389, 389, 442, 442, 484, 484, 514, 514, 547, 547, 580, 580, 620, 620], "q = (0, 1/2, 1/2)": [57, 57, 71, 71, 77, 77, 88, 88, 96, 96, 101, 101, 104, 104, 114, 114, 122, 122, 134, 134, 145, 145, 149, 149, 157, 157, 168, 168, 172, 172, 181, 181, 192, 192, 202, 202, 212, 212, 231, 231, 245, 245, 259, 259, 282, 282, 303, 303, 311, 311, 320, 320, 331, 331, 345, 345, 382, 382, 394, 394, 449, 449, 485, 485, 510, 510, 551, 551, 578, 578, 620, 620], "q = (1/2, 1/2, 1/2)": [58, 58, 80, 80, 83, 83, 88, 88, 94, 94, 100, 100, 104, 104, 112, 112, 119, 119, 134, 134, 141, 141, 151, 151, 162, 162, 167, 167, 174, 174, 185, 185, 188, 188, 195, 195, 212, 212, 222, 222, 243, 243, 274, 274, 283, 283, 302, 302, 312, 312, 321, 321, 336, 336, 349, 349, 383, 383, 393, 393, 448, 448, 481, 481, 508, 508, 556, 556, 576, 576, 621, 621]}, "dispersion_cm-1": {"(ζ, 0, 0)": {"ζ = 0": [0, 0, 0, 68, 70, 79, 83, 87, 94, 99, 100, 105, 108, 113, 117, 119, 119, 132, 137, 140, 144, 145, 145, 150, 152, 156, 161, 165, 169, 170, 174, 184, 185, 186, 196, 201, 219, 226, 227, 235, 237, 245, 262, 270, 274, 286, 288, 299, 306, 310, 316, 325, 341, 342, 345, 351, 378, 392, 394, 399, 432, 443, 468, 501, 502, 508, 536, 548, 583, 586, 617, 618], "ζ = 1/4*": [31, 36, 58, 70, 74, 78, 86, 90, 93, 95, 101, 101, 110, 111, 114, 118, 124, 126, 130, 138, 139, 144, 146, 150, 154, 159, 164, 165, 169, 170, 179, 185, 186, 188, 195, 202, 213, 221, 225, 231, 236, 241, 267, 274, 278, 282, 285, 292, 305, 313, 320, 323, 332, 339, 354, 358, 380, 387, 402, 402, 433, 441, 471, 500, 501, 505, 540, 551, 581, 593, 614, 621], "ζ = 1/2": [54, 56, 66, 71, 78, 80, 90, 91, 95, 99, 100, 104, 108, 112, 115, 116, 120, 122, 126, 134, 137, 140, 145, 152, 153, 161, 164, 166, 169, 176, 180, 184, 185, 192, 196, 210, 214, 214, 220, 220, 235, 237, 268, 273, 281, 282, 286, 286, 304, 311, 320, 326, 330, 335, 357, 364, 381, 385, 406, 406, 435, 438, 476, 499, 500, 503, 544, 553, 581, 600, 613, 622]}, "(0, ζ, 0)": {"ζ = 0": [0, 0, 0, 67, 69, 81, 87, 87, 94, 99, 101, 107, 109, 113, 117, 119, 119, 132, 138, 142, 144, 144, 149, 150, 153, 158, 160, 168, 169, 173, 174, 184, 185, 186, 196, 202, 211, 224, 227, 229, 240, 243, 269, 274, 277, 286, 299, 305, 309, 310, 315, 326, 330, 341, 342, 345, 358, 378, 394, 402, 442, 443, 468, 501, 504, 507, 543, 548, 574, 586, 617, 621], "ζ = 1/4*": [29, 38, 55, 66, 74, 78, 85, 87, 96, 98, 102, 107, 107, 111, 117, 117, 120, 128, 130, 137, 138, 146, 148, 150, 154, 159, 160, 168, 170, 175, 177, 186, 190, 194, 195, 205, 208, 218, 230, 231, 240, 248, 268, 274, 277, 286, 295, 306, 307, 312, 313, 316, 331, 337, 343, 353, 366, 383, 389, 399, 447, 447, 473, 492, 508, 510, 548, 548, 577, 582, 617, 620], "ζ = 1/2": [50, 50, 70, 70, 76, 76, 91, 91, 96, 96, 103, 103, 108, 108, 115, 115, 124, 124, 130, 130, 139, 139, 147, 147, 157, 157, 161, 161, 174, 174, 185, 185, 198, 198, 202, 202, 209, 209, 233, 233, 247, 247, 267, 267, 278, 278, 303, 303, 312, 312, 320, 320, 324, 324, 349, 349, 384, 384, 390, 390, 451, 451, 482, 482, 510, 510, 553, 553, 578, 578, 618, 618]}, "(0, 0, ζ)": {"ζ = 0": [0, 0, 0, 68, 68, 79, 83, 89, 94, 99, 100, 105, 107, 116, 117, 119, 119, 132, 137, 140, 144, 145, 145, 150, 153, 156, 165, 166, 170, 172, 175, 184, 185, 185, 196, 201, 211, 224, 226, 237, 237, 244, 262, 270, 277, 286, 288, 299, 306, 310, 316, 326, 337, 342, 343, 351, 371, 385, 392, 399, 432, 449, 468, 501, 502, 508, 518, 550, 586, 590, 617, 624], "ζ = 1/4*": [24, 28, 45, 63, 72, 76, 83, 85, 95, 101, 103, 104, 109, 111, 118, 121, 124, 127, 132, 136, 139, 144, 147, 150, 157, 158, 163, 166, 169, 174, 177, 180, 183, 187, 196, 207, 210, 223, 226, 235, 238, 247, 264, 270, 278, 285, 288, 291, 305, 313, 316, 324, 331, 338, 352, 359, 372, 384, 393, 401, 433, 447, 472, 501, 502, 507, 521, 544, 590, 592, 617, 627], "ζ = 1/2": [43, 48, 53, 54, 74, 83, 87, 90, 91, 93, 100, 101, 107, 113, 118, 121, 125, 126, 133, 134, 136, 145, 147, 148, 158, 159, 164, 169, 170, 170, 175, 179, 185, 186, 201, 203, 214, 222, 225, 232, 239, 251, 266, 268, 279, 284, 285, 288, 305, 311, 319, 320, 333, 335, 360, 363, 373, 382, 394, 403, 435, 446, 477, 502, 502, 505, 525, 537, 594, 594, 618, 630]}}, "density_of_states": {"bin_width_cm-1": 40, "percent_of_modes": [1, 7, 15, 13, 13, 8, 5, 9, 7, 5, 2, 3, 5, 2, 3, 3]}, "mean_frequency_cm-1": 253, "mean_frequency_by_element_cm-1": {"Sr": 137, "Bi": 161, "O": 333}, "debye_temperature_of_the_mean_frequency_K": 486, "widest_gap_cm-1": 22, "branch_groups": [{"branches": 42, "range_cm-1": [0, 251], "kinetic_energy_percent": {"Sr": 56, "O": 33, "Bi": 12}}, {"branches": 18, "range_cm-1": [259, 410], "kinetic_energy_percent": {"O": 93}}, {"branches": 2, "range_cm-1": [432, 451], "kinetic_energy_percent": {"O": 97}}, {"branches": 6, "range_cm-1": [465, 566], "kinetic_energy_percent": {"O": 97}}, {"branches": 2, "range_cm-1": [573, 600], "kinetic_energy_percent": {"O": 96}}, {"branches": 2, "range_cm-1": [613, 630], "kinetic_energy_percent": {"O": 98}}], "zero_point_energy_meV_per_atom": 47.1, "vibrational_free_energy_meV_per_atom": {"50 K": 47, "100 K": 44, "200 K": 30, "298 K": 7, "600 K": -105, "1000 K": -310}, "vibrational_entropy_J_per_K_mol_atoms": {"50 K": 2.4, "100 K": 8.1, "200 K": 18.7, "298 K": 26.8, "600 K": 42.8, "1000 K": 55.2}, "isochoric_heat_capacity_J_per_K_mol_atoms": {"50 K": 5.1, "100 K": 11.7, "200 K": 18.6, "298 K": 21.5, "600 K": 23.9, "1000 K": 24.6}, "isochoric_specific_heat_at_298_K_J_per_g_K": 0.384, "mean_on_site_force_constant_N_per_m": {"Sr": 114, "Bi": 482, "O": 125}, "rms_displacement_along_one_axis_at_298_K_Å": {"Sr": 0.089, "Bi": 0.065, "O": 0.108}, "rms_displacement_along_one_axis_at_0_K_Å": {"Sr": 0.041, "Bi": 0.027, "O": 0.065}, "rms_displacement_by_axis_at_298_K_Å": {"Sr": {"a": 0.082, "b": 0.096, "c": 0.088}, "Bi": {"a": 0.063, "b": 0.067, "c": 0.064}, "O": {"a": 0.098, "b": 0.118, "c": 0.106}}}, "structure": {"cell": {"a": 7.071, "b": 6.047, "c": 9.21, "beta": 99.97}, "sites": [["Sr", "2a", -0.0003, 0, 0.3805], ["Sr", "2a", 0.1154, 0.5428, 0.0794], ["Sr", "2a", 0.4023, 0.4968, 0.4404], ["Sr", "2a", 0.4898, 0.4914, 0.871], ["Bi", "2a", 0.2436, 0.003, 0.7525], ["O", "2a", 0.048, 0.4389, 0.3351], ["O", "2a", 0.166, 0.2999, 0.8628], ["O", "2a", 0.2151, 0.8383, 0.9449], ["O", "2a", 0.2645, 0.1896, 0.5664], ["O", "2a", 0.3187, 0.8845, 0.3212], ["O", "2a", 0.3231, 0.7135, 0.6492], ["O", "2a", 0.4617, 0.5513, 0.16]], "relaxed_in": "r²SCAN", "starting_structure": "a calculated one from the Alexandria database"}, "ground_state": {"method": "r²SCAN", "program": "dft", "energy_above_hull_meV_per_atom": 52, "magnetic_order": "ferromagnetic", "kind_of_order_is_decided_in_this_method": false}, "notes_on_the_results": {"notes": ["The zone's boundary is listed only where a wave doubles the cell. The softest mode there has 54% of its kinetic energy on Sr, 26% on Bi and 19% on O, and moves the atoms mostly along b. O moves furthest.", "The forces are those of its calculated ferromagnetic order at 0 K.", "The remaining notes are on the crystal's structure and ground state.", "The magnetic order is undecided, since the lowest states are too close to rank with confidence."]}, "run_times": {"this_property": ["r²SCAN single point, 325 runs (spin-polarised): from 33 s (24 atoms, 64 k-points) to 2.1 min (48 atoms, 32 k-points) on 16 vCPUs (AMD EPYC), summing to 7.8 h.", "PBEsol single point, 2 runs (24 atoms, spin-polarised): 45 s (24 k-points) and 77 s (96 k-points) on 4 vCPUs.", "PBEsol relaxation (24 atoms, 48 k-points, spin-polarised, 9 steps): 1.8 min on 4 vCPUs (AMD EPYC).", "PBEsol single point with band energies (24 atoms, 96 k-points, bands at 120 k-points, spin-polarised): 1.9 min on 4 vCPUs (AMD EPYC 9R45).", "PBEsol single point with band energies (24 atoms, 96 k-points, bands at 27 k-points, spin-polarised): 30 s on 16 vCPUs (AMD EPYC).", "PBEsol DFPT permittivity and Born charges with their ground state (24 atoms, 96 k-points, 128-point k-mesh for the field's response in a reduced basis, spin-polarised): 8.2 min on 16 vCPUs (AMD EPYC).", "phonopy, phonon spectrum and thermal properties from given force constants (24 atoms): 8 s on 4 vCPUs (AMD EPYC).", "phonopy, phonon density of states from given force constants (24 atoms): 4 s on 4 vCPUs (AMD EPYC).", "phonopy, phonon dispersion from given force constants (24 atoms): 3 s on 4 vCPUs (AMD EPYC).", "Together these used 128 vCPU-hours."]}}